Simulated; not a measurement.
{"formula": "ScIn(BO3)2", "space_group": "R-3", "property": "point defect", "of": {"defect": "Zr on Sc's site"}, "method": {"name": "HSE06 supercell at one k-point, with the atoms held where r²SCAN left them after a search in PBEsol, and corrected for its size", "program": "VASP 6.6.1, with our DFT code for the band gap and the permittivities, and pydefect 0.10.1 for the correction"}, "notes": ["Charges from +1 to −3 were calculated, in a supercell of 80 atoms whose images lie 9.6 Å apart. There, at one mean-value k-point, away from Γ, VASP relaxed 19 defect structures with PBEsol, and then, with r²SCAN, the best at each charge that the defect held. A relaxation stops, often at its first step in the second functional, once it is predicted to gain under 4 meV more in the first or 8 meV in the second, and that gain is counted. One that runs out of steps may have up to 50 meV left. The size correction (after Kumagai and Oba) uses a static permittivity of 10.4 to 10.9 by axis.", "VASP then ran HSE06 on five of the defect's structures and on the perfect cell, with the atoms held. Those are the states that were stable in r²SCAN or might become so, with any other spin that lay lowest in PBEsol but that neither of the two could hold, and the hybrid hasn't tested any other charge. The valence-band top is the perfect cell's highest level, moved by r²SCAN's step from its k-point to the true top, and the gap of 6.0 eV is HSE06's by our DFT code.", "Each charge's spin was chosen at a k-point that splits degenerate levels, and in PBEsol unless another came close there, so a higher one may be the true one. Only the nearest neighbours are listed, so longer bonds may be left out.", "The remaining notes are on the crystal's structure and ground state.", "The gap in r²SCAN is typically 20 to 30% too narrow, by our tests."], "caution": "Some of these results are doubtful; see the notes after them.", "structure": {"cell": {"a": 4.804, "c": 15.387}, "sites": [["Sc", "3a", 0, 0, 0], ["In", "3b", 0, 0, 0.5], ["B", "6c", 0, 0, 0.2503], ["O", "18f", 0.0084, 0.2907, 0.7493]], "relaxed_in": "r²SCAN", "starting_structure": "a calculated one, made by putting other elements into a structure from the Materials Project or the Crystallography Open Database and relaxing it with the learned potential PET-OMat"}, "values": {"host_band_gap_eV": 5.97, "stable_charges": [1, 0, -1, -3], "further_charges_may_be_stable": true, "transition_levels": [{"charges": "+1/0", "above_valence_band_eV": 5.16, "below_conduction_band_eV": 0.81}, {"charges": "0/-1", "above_valence_band_eV": 5.4, "below_conduction_band_eV": 0.58}, {"charges": "-1/-3", "above_valence_band_eV": 5.82, "below_conduction_band_eV": 0.16}]}, "ground_state": {"method": "r²SCAN", "program": "our DFT code", "energy_above_hull_meV_per_atom": 0, "magnetic_order": "none"}, "notes_on_the_results": {"notes": ["As the Fermi level rises through the gap, the defect's charge goes from +1 to 0, then −1, then −3. (+1/0) lies 5.16 eV above the valence-band top and 0.81 eV below the conduction-band bottom. (0/−1) lies 5.40 eV above the valence-band top and 0.58 eV below the conduction-band bottom. (−1/−3) lies 5.82 eV above the valence-band top and 0.16 eV below the conduction-band bottom. It takes more than one electron at once, but there the charge −2 lies 0.10 eV higher, so near that a negative U isn't shown.", "Counting from the valence-band top, the study from r²SCAN's energies, in the same gap, has (+1/0) at 4.44 eV; (0/−3) unsettled at 5.93 eV. That study's energy at a charge of 0 isn't plain r²SCAN's, whose self-interaction tends to spread a carrier. The trapped electron's energy is taken from its orbital, as calculated in the same structure without that carrier. Not all of that study's levels are settled.", "At a charge of +1, it has 6 O at 2.11 Å, where Sc had 6 O at 2.12 Å. At a charge of 0, with one unpaired electron and 91% of the atoms' spin on one Zr, it has 6 O at 2.18 to 2.21 Å, where Sc had 6 O at 2.12 Å. At a charge of −1, it has 6 O at 1.97 to 2.17 Å, where Sc had 6 O at 2.12 Å. At a charge of −3, it has 6 O at 1.97 to 2.20 Å, where Sc had 6 O at 2.12 Å.", "With self-interaction taken out, the study in r²SCAN traps an electron 1.54 eV from the conduction-band bottom, at a charge of 0. Methods can differ by half an eV or more on such a carrier, even on one structure.", "Where Zr has a partly filled d or f shell, its levels are less sure, since its structures and spins come from semilocal functionals, and a hybrid too can misplace such a shell. That near the conduction-band bottom, and at so high a charge, (−1/−3) may not lie in the gap at all, given the error of the correction for the cell's size.", "In the study in r²SCAN, the last electron at a charge of −1 and −3 is bound hardly more deeply, if at all, than one that traps itself in the perfect crystal, which gains 0.59 eV with its self-interaction avoided. So it may belong or pass to the host, and those charges may not be stable. HSE06 often makes so wide a gap too narrow, by a few tenths of an eV or, in the widest, by over 2 eV, so levels may lie further from one edge or both than is given, and one just inside the true gap may be missed."], "on_the_method": {"known_error": "Twenty donors' levels were 0.13 eV from measured ones on average, but the eight deeper than 0.1 eV were 0.3 off and the worst 1.2."}}, "run_times": {"this_property": ["Our DFT code, r²SCAN single point (10 atoms, 100 k-points): 7 s on 4 vCPUs (Intel Xeon Platinum 8488C).", "Our DFT code, HSE06 single point with band energies (10 atoms, 4×4×4 k-mesh, bands at 1 k-point): 16 s on 16 vCPUs (AMD EPYC).", "Our DFT code, r²SCAN single point with band energies (10 atoms, 196 k-points, bands at 4 k-points): 6 s on 4 vCPUs (Intel Xeon).", "Our DFT code, r²SCAN DFPT Γ-point phonons, permittivity and Born charges with their ground state (10 atoms, 100 k-points, further k-points of its own for the field's response): 15 s on 16 vCPUs (AMD EPYC).", "pydefect, finite-size charge corrections, 31 runs: 2 to 5 s each on 4 vCPUs (AMD EPYC), summing to 82 s.", "Its runs, timed or not, include those on the perfect crystal, and the semilocal search for the defect's structures."]}}